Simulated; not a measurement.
{"formula": "Ba2Ge", "space_group": "Pnma", "property": "lattice thermal conductivity", "of": {"temperature_K": 300}, "method": {"name": "the phonons' Boltzmann equation with three-phonon, four-phonon and isotope scattering, and wave-like tunnelling between branches, on forces from r²SCAN", "program": "The DFT code, phono3py 4.13 and FourPhonon 1.3, with our own scripts for the force constants", "known_error": "In our test of r²SCAN near 300 K on 44 crystals that are bonded in three dimensions, it lay typically 13% above single crystals' measured values and 50% above polycrystals', and one in ten was off by a factor of 2."}, "notes": ["The conductivity is a mean over directions, for the perfect lattice as it is at 0 K, whether or not that survives to this temperature.", "The force constants were fitted to the forces in 118 randomly displaced supercells, without the long-range forces of Born charges, for which the crystal's gap in r²SCAN is too narrow.", "The strongest bonds set the cubic forces' share, which says little of a loosely held atom.", "The carriers' medians are weighted by the heat that each mode carries, and that of the free path needn't be the product of the other two. These medians follow whichever modes still carry the heat, so more scattering can raise them.", "Branches are counted from the lowest at each wavevector.", "The phonons' mesh has 637 wavevectors, and a listed mode's share of the heat is that of all its equivalent wavevectors together. The modes nearest Γ also stand for the longer waves that the mesh misses, so their shares, and those of the lowest frequencies, depend on the mesh.", "Tunnelling between branches is in the conductivity, and is left out of the shares of the heat and of the medians.", "The grains' walls are taken to scatter every phonon. The values by axis within one grain have the bulk crystal's tunnelling.", "An element's sites are numbered in the order in which the structure lists them.", "Wavevectors q are in the reciprocal axes of the conventional cell."], "caution": "The crystal's structure or ground state is in some doubt; see the notes after the results.", "structure": {"cell": {"a": 8.485, "b": 5.443, "c": 10.143}, "sites": [["Ba", "4c", 0.0173, 0.25, 0.1716], ["Ba", "4c", 0.1466, 0.25, 0.5846], ["Ge", "4c", 0.2491, 0.25, 0.9017]], "relaxed_in": "r²SCAN", "starting_structure": "a measured one from the Crystallography Open Database"}, "values": {"conductivity_W_per_m_K": 0.82, "conductivity_by_axis_W_per_m_K": {"a": 0.8, "b": 0.84, "c": 0.83}, "isotopically_pure_conductivity_W_per_m_K": 0.83, "conductivity_in_100_nm_grains_W_per_m_K": 0.67, "conductivity_by_axis_within_one_100_nm_grain_W_per_m_K": {"a": 0.65, "b": 0.68, "c": 0.66}, "frequency_below_which_heat_is_carried_in_100_nm_grains_cm-1": {"50%": 32, "90%": 88}, "percent_of_heat_by_the_lowest_three_branches_in_100_nm_grains": 51, "lattice_thermal_diffusivity_mm2_per_s": 0.78, "isochoric_heat_capacity_MJ_per_m3_K": 1.05, "heat_carriers": {"median_free_path_nm": 13, "median_speed_km_per_s": 1.3, "median_lifetime_ps": 9.1, "percent_of_heat_capacity_that_carries_half_the_heat": 1.3}, "frequency_below_which_heat_is_carried_cm-1": {"50%": 25, "90%": 83}, "percent_of_heat_by_frequency_cm-1": {"0 to 10": 7, "10 to 20": 29, "20 to 30": 21, "30 to 40": 11, "40 to 50": 6, "50 to 60": 5, "60 to 70": 6, "70 to 80": 4, "80 to 90": 4, "90 to 100": 3, "over 100": 4}, "percent_of_heat_by_branch": {"1": 18, "2": 21, "3": 22, "4": 5, "5": 4, "6": 2, "7 to 36": 29}, "modes_that_carry_the_most_heat": [{"branch": 3, "at": "q = (0, 0, 1/7)", "equivalent_wavevectors": 2, "frequency_cm-1": 14, "speed_km_per_s": 2.9, "lifetime_ps": 55, "percent_of_heat": 3.0}, {"branch": 3, "at": "q = (1/7, 0, 1/7)", "equivalent_wavevectors": 4, "frequency_cm-1": 21, "speed_km_per_s": 2.7, "lifetime_ps": 26, "percent_of_heat": 2.5}, {"branch": 3, "at": "q = (0, 1/13, 0)", "equivalent_wavevectors": 2, "frequency_cm-1": 13, "speed_km_per_s": 2.7, "lifetime_ps": 47, "percent_of_heat": 2.4}, {"branch": 3, "at": "q = (1/7, 1/13, 1/7)", "equivalent_wavevectors": 8, "frequency_cm-1": 24, "speed_km_per_s": 2.6, "lifetime_ps": 15, "percent_of_heat": 2.3}, {"branch": 3, "at": "q = (0, 1/13, 1/7)", "equivalent_wavevectors": 4, "frequency_cm-1": 18, "speed_km_per_s": 2.6, "lifetime_ps": 24, "percent_of_heat": 1.9}, {"branch": 2, "at": "q = (0, 0, 1/7)", "equivalent_wavevectors": 2, "frequency_cm-1": 8, "speed_km_per_s": 1.6, "lifetime_ps": 95, "percent_of_heat": 1.7}, {"branch": 1, "at": "q = (1/7, 0, 0)", "equivalent_wavevectors": 2, "frequency_cm-1": 9, "speed_km_per_s": 1.6, "lifetime_ps": 79, "percent_of_heat": 1.7}, {"branch": 3, "at": "q = (1/7, 0, 0)", "equivalent_wavevectors": 2, "frequency_cm-1": 14, "speed_km_per_s": 2.5, "lifetime_ps": 30, "percent_of_heat": 1.6}], "heat_capacity_weighted_anharmonic_linewidth_percent_of_frequency": 3.3, "cubic_forces_at_classical_thermal_displacements_percent_of_harmonic": 21, "four_phonon_percent_of_heat_carrying_phonons_scattering": 10, "tunnelling_percent_of_conductivity": 15}, "ground_state": {"method": "r²SCAN", "program": "dft", "energy_above_hull_meV_per_atom": 0, "magnetic_order": "none"}, "notes_on_the_results": {"notes": ["The conductivity would be 10% higher without four-phonon scattering, and unchanged in the relaxation-time approximation.", "Our own correction for the longest sound waves, which phono3py's mesh samples poorly, gives 11% of the conductivity.", "Tunnelling isn't calculated again for the mean values without four-phonon scattering, with one isotope of each element and in grains, but is held at 0.12 W/(m K).", "By the fitted force constants, the lowest optical mode at Γ is 35 cm⁻¹, moving the atoms mostly along b, with 82% of its kinetic energy on Ba (71% on Ba1 and 11% on Ba2) and 18% on Ge; and the lowest mode of the waves that double the cell, at q = (0, 0, 1/2), is 21 cm⁻¹, moving the atoms mostly along b, with 83% of its kinetic energy on Ba (53% on Ba1 and 29% on Ba2) and 17% on Ge. Under 40 cm⁻¹ the fit can be off by tens of cm⁻¹, and can hide a weak instability.", "A separate calculation of its harmonic spectrum, by frozen waves, found no imaginary mode at its own wavevectors.", "The remaining notes are on the crystal's structure and ground state.", "In r²SCAN, a gap as narrow as this crystal's is often half the real one, or less."]}, "run_times": {"this_property": ["Drawing of randomly displaced supercells: 1 s on 4 vCPUs (AMD EPYC).", "r²SCAN single point, 122 runs: from 18 s (36 atoms, 18 k-points) to 2.3 min (60 atoms, 32 k-points) on 16 vCPUs (AMD EPYC), summing to 1.7 h.", "phono3py and FourPhonon, phonon Boltzmann transport with three-phonon scattering and randomly sampled four-phonon processes, after a fit of force constants to given forces (12 atoms, 637 three-phonon q-points): 2.5 min on 16 vCPUs (AMD EPYC).", "Together these used 28 vCPU-hours."]}}